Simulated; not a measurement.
{"formula": "Sr6Ge2NF", "space_group": "Fm-3m", "property": "Bader charges", "method": {"name": "r²SCAN+rVV10, with Bader's analysis of the density", "program": "our DFT code", "known_error": "In our tests on over 100 crystals, our DFT code's and VASP's mean charges of an element differed by 0.01 e in the median, and by about 0.3 e at most, in perchlorates, where our DFT code's match a calculation with all the electrons."}, "notes": ["A Bader charge is not an oxidation state: in a salt it's usually smaller, and in an alloy it also counts how the atoms share the space.", "Our own script averages the atoms' charges, and gives any maximum of the density on a bond between two like atoms of a non-metal or metalloid to those atoms."], "caution": "The crystal's structure or ground state is in some doubt; see the notes after the results.", "values": {"mean_charges_e": {"Sr": 1.31, "Ge": -2.47, "N": -2.0, "F": -0.92}, "mean_basin_volumes_Å3": {"Sr": 20.8, "Ge": 53.4, "N": 17.9, "F": 14.1}}, "structure": {"cell": {"a": 10.176}, "sites": [["Sr", "24e", 0.2433, 0, 0], ["Ge", "8c", 0.25, 0.25, 0.25], ["N", "4a", 0, 0, 0], ["F", "4b", 0.5, 0.5, 0.5]], "relaxed_in": "r²SCAN+rVV10", "starting_structure": "a calculated one from the Alexandria database"}, "ground_state": {"method": "r²SCAN+rVV10", "program": "our DFT code", "energy_above_hull_meV_per_atom": 5, "magnetic_order": "none"}, "notes_on_the_results": {"notes": ["The remaining notes are on the crystal's structure and ground state.", "In r²SCAN+rVV10, a gap as narrow as this crystal's is often half the real one, or less."]}, "run_times": {"this_property": ["Our DFT code, r²SCAN+rVV10 single point with Bader charges (10 atoms, 6×6×6 k-mesh): 19 s on 4 vCPUs (AMD EPYC)."]}}